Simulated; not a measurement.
{"material": "amorphous Si₉₃Sr₇ oxynitride with 67% N", "nominal_atomic_percent": {"N": 39.6, "O": 19.51, "Si": 38.03, "Sr": 2.86}, "how_its_cells_were_made": "The learned potential PET-MAD-S 1.6 cooled 6 melts of about 100 atoms (starting temperature 3700 to 4400 K) at 82 to 97 K/ps, with its pressure corrected to DFT's, to 45% of their starting temperature, and then to 300 K in a few ps. VASP, in r²SCAN+rVV10 without spin, then relaxed each glass's atoms and volume at 0 K. Springs kept the hot anions from pairing. So fast a quench leaves more disorder than a real glass has, and the composition may really crystallise or unmix.", "cell": "Number 2 of 6. One cell's values scatter about the glass's.", "atoms_in_the_cell": {"N": 38, "O": 20, "Si": 37, "Sr": 3}, "structure": {"method": "A learned potential's quench, last relaxed in r²SCAN+rVV10 by our DFT code.", "cubic_cell_side_angstrom": 10.647, "positions_angstrom": {"N": [[4.86, 1.21, 8.46], [3.47, 3.85, 7.62], [8.91, 1.84, 10.25], [0.46, 8.25, 9.05], [5.07, 8.81, 7.87], [8.95, 4.86, 8.29], [6.04, 10.54, 4.09], [2.64, 4.44, 4.74], [6.74, 6.26, 7.21], [5.42, 4.45, 5.41], [1.5, 6.57, 0.22], [10.16, 1.84, 6.35], [2.4, 4.06, 10.34], [3.0, 2.78, 2.21], [8.87, 1.81, 2.53], [7.59, 3.71, 1.59], [3.74, 7.29, 2.04], [0.36, 4.34, 6.17], [8.74, 3.71, 4.6], [8.74, 9.6, 10.05], [7.28, 5.18, 10.0], [0.15, 0.31, 8.67], [8.61, 10.55, 5.19], [0.17, 10.62, 3.23], [10.43, 8.36, 4.83], [1.11, 5.47, 8.39], [10.24, 4.39, 0.17], [4.96, 4.25, 0.72], [6.45, 6.56, 1.7], [1.81, 5.13, 2.19], [3.39, 1.61, 10.62], [0.63, 1.89, 1.03], [2.85, 9.85, 9.18], [0.53, 3.04, 8.67], [1.02, 7.97, 2.48], [4.61, 2.3, 5.96], [2.41, 9.36, 4.44], [0.62, 2.74, 3.74]], "O": [[7.73, 8.52, 3.58], [6.44, 2.75, 3.67], [9.26, 6.86, 10.34], [6.75, 0.9, 1.25], [2.24, 10.34, 1.73], [8.27, 0.55, 7.92], [1.47, 9.35, 6.87], [6.22, 3.65, 8.02], [2.26, 1.31, 7.73], [1.85, 6.91, 5.91], [7.13, 6.07, 4.25], [5.84, 9.23, 1.64], [6.97, 8.85, 6.15], [4.39, 0.69, 2.3], [5.15, 7.16, 5.58], [9.16, 6.77, 2.64], [2.96, 7.24, 8.66], [7.23, 2.02, 6.15], [4.86, 8.09, 10.34], [0.33, 5.86, 4.15]], "Si": [[10.23, 3.18, 5.11], [2.15, 4.11, 8.69], [10.57, 1.62, 2.54], [5.94, 7.83, 6.9], [5.82, 0.03, 2.44], [10.49, 7.23, 3.47], [1.33, 5.47, 5.34], [7.97, 2.02, 1.1], [3.34, 0.88, 9.08], [7.22, 9.59, 4.72], [3.63, 3.29, 0.6], [6.5, 4.84, 0.82], [9.67, 8.3, 9.88], [6.22, 5.9, 5.58], [8.56, 1.12, 6.4], [10.49, 4.5, 7.77], [1.21, 4.94, 0.59], [1.47, 8.47, 5.49], [5.14, 7.76, 1.3], [2.16, 6.88, 1.77], [8.02, 3.15, 3.24], [0.64, 1.62, 7.68], [6.11, 2.8, 5.25], [1.5, 6.88, 9.23], [9.92, 9.92, 4.42], [7.17, 4.97, 8.29], [3.81, 3.86, 5.89], [9.0, 5.27, 10.01], [10.46, 2.69, 10.48], [1.27, 9.65, 8.46], [3.01, 1.12, 1.57], [7.58, 7.0, 2.98], [1.6, 9.54, 2.99], [4.9, 2.68, 7.72], [1.94, 3.69, 3.18], [3.94, 8.46, 9.03], [9.2, 0.39, 9.29]], "Sr": [[6.29, 10.22, 9.77], [4.57, 5.18, 3.04], [4.16, 10.45, 5.87]]}}, "density": {"method": "The volume that VASP's r²SCAN+rVV10 gave after the learned potential's quench.", "known_error": "It was 4% from the measured density (root mean square) in 45 oxide glasses and dense films.", "g_per_cm3": 2.96}, "thermal_conductivity": {"method": "Calculated by the harmonic theory of Allen and Feldman, in r²SCAN+rVV10 without spin, by our plane-wave PAW DFT code. That relaxed the cell's atoms again at its volume, to 0.003 eV/Å, and found its force constants by perturbation theory, at 500 eV and Γ. They were interpolated to 4×4×4 wavevectors, with the long-ranged forces of the Born charges. A mode's diffusivity sums its couplings to the others by the heat flux, and we gave that sum's delta function a Gaussian's standard deviation of 1.7 meV, which is four spacings of the lower half of the modes. The modes have Bose–Einstein statistics, and the structure is frozen at every temperature. Anharmonicity, the long free paths of sound waves, any electrons' heat and a film's interfaces are left out.", "known_error": "It usually reads low, and it failed its check on films. For about 55 bulk oxide glasses at room temperature, it gave a median 0.8 of the measured value, and 0.65 to 1.1 for eight in ten. About a quarter of those were measured as diffusivities, which we multiplied by our own heat capacities. For 19 oxide and nitride films the median was 0.8 too, but that range was 0.5 to 1.6, and it predicted the changes between one laboratory's films no better than assuming none. In–Zn and In–Ga–Zn oxides read 0.45 to 0.75, and no oxide of Hf or Zr could be checked. Other temperatures are nearly unchecked, and the cold values can be much lower still, as Si₃N₄'s was at 100 K.", "at_300_k_w_per_m_k": 1.11, "along_x_y_and_z_at_300_k_w_per_m_k": [1.12, 1.17, 1.04], "by_temperature_w_per_m_k": {"100 K": 0.425, "150 K": 0.673, "200 K": 0.862, "250 K": 1.0, "300 K": 1.11, "400 K": 1.26, "500 K": 1.35, "600 K": 1.4}}, "dielectric_response": {"method": "Perturbation theory in r²SCAN+rVV10 by our DFT code, on a shifted 2×2×2 mesh, with the ions' part from the harmonic modes at Γ. One soft mode can dominate that part in a cell.", "known_error": "These weren't themselves checked against measurements. In 356 oxide cells both constants were a median 2% above those of a method in VASP, whose static constant erred by about 25% against measured oxides. That one was 1.6 to 1.8 times too high for five of nine films with much La or Zr, and only 0.4 to 0.6 of the four highest measured constants, those of Nb₂O₅, SrTa₂O₆, LaLuO₃ and a bismuth borate.", "electronic_dielectric_constant": 3.43, "static_dielectric_constant": 7.4, "mean_born_charges_e": {"N": -2.3, "O": -1.97, "Si": 3.23, "Sr": 2.46}}, "run_times": ["r²SCAN+rVV10 relaxation, perturbation theory with a field and Allen–Feldman sums in our DFT code (98 atoms): 380 s on 16 vCPUs (AMD EPYC)."]}